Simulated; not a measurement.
{"formula": "La2Pt4Ga3Bi", "space_group": "P-4m2", "property": "optical response and colour of a metal", "method": {"name": "r²SCAN", "program": "dft", "known_error": "In our tests on 21 metals, its reflectance near 633 nm missed the measured one by 4 percentage points in the median, but by 19 to 28 in copper, TiN and AuAl₂, and in an earlier test by 38 in VN."}, "notes": ["The spectrum is that of independent particles, without local fields or spin–orbit coupling. The free electrons' damping isn't calculated, but taken as 0.1 eV. The transitions between bands are smeared by 0.1 eV, and their lifetimes, which would smooth peaks and dips, are left out.", "A reflectance is a flat surface's at normal incidence, and the colour is that of its mirror reflection in daylight. They and ε are means over polarisations. The film is free-standing and has that mean ε, and the sunlight is AM1.5G. The sphere is far smaller than the wavelength, and a value for a range is a mean over photon energy.", "r²SCAN misplaces the f levels of La, so the transitions from or to them are unreliable.", "The lowest plasmon is taken as the first energy at which ε₁ rises through zero with an ε₂ under 2, or under 5 if that zero is sharp. The strongest peak of energy loss can lie far higher. Over 8 eV ε₁ often grazes zero, so the plasmon can be many eV wide, and another zero could have counted. Its energy hasn't been tested against measurement."], "structure": {"cell": {"a": 4.444, "c": 10.56}, "sites": [["La", "2g", 0, 0.5, 0.2373], ["Pt", "1a", 0, 0, 0], ["Pt", "1b", 0.5, 0.5, 0], ["Pt", "2g", 0, 0.5, 0.6509], ["Ga", "1c", 0.5, 0.5, 0.5], ["Ga", "2g", 0, 0.5, 0.8838], ["Bi", "1d", 0, 0, 0.5]], "relaxed_in": "r²SCAN", "starting_structure": "a calculated one from the Alexandria database"}, "values": {"unscreened_plasma_energy_of_free_electrons_eV": 4.34, "least_unscreened_plasma_energy_over_polarisations_eV": 2.19, "polarisation_of_plasmon_and_onset": "across c", "lowest_plasmon_eV": 12.75, "interband_onset_eV": null, "reflectance_percent": {"450 nm": 42, "550 nm": 52, "633 nm": 61, "650 nm": 63}, "permittivity_at_633_nm": {"ε1": -7.9, "ε2": 14}, "interband_ε2": {"0.5 eV": 69, "0.75 eV": 58, "1 eV": 37, "1.25 eV": 28, "1.5 eV": 23, "2 eV": 13, "3 eV": 8.3, "5 eV": 8.8}, "plasmonic_quality_−ε1/ε2_at_633_nm": 0.58, "colour_CIELAB": {"L*": 78, "a*": 3, "b*": 11, "C*": 12}, "sunlight_absorbed_by_an_opaque_piece_percent": 39, "daylight_through_a_10_nm_film_percent": 35, "width_of_hyperbolic_range_eV": 0.0, "absorption_of_a_small_sphere_in_water_um2_per_um3": {"400 to 700 nm": 23, "700 to 1350 nm": 5.1}, "mean_interband_ε2_from_800_to_2500_nm": 41}, "ground_state": {"method": "r²SCAN", "program": "dft", "energy_above_hull_meV_per_atom": 69, "magnetic_order": "none"}, "notes_on_the_results": {"notes": ["The free electrons' plasma energy is 4.34 eV (5.1 across c and 2.2 along c). The plasmon is given for light polarised across c, where the crystal conducts best. That polarisation's ε₁ first rises through zero at 3.13 eV, but with an ε₂ of 8.2 that is too damped to count as a plasmon. The lowest zero that is sharp, or has little loss, is the plasmon at 12.75 eV.", "For light polarised across c, the ε₂ of the transitions between bands is already over 1 at 0.3 eV, the lowest energy that is looked at, so no onset is given. A clear window, in which it stays under 1 just above the plasmon, is looked for only where the plasmon lies under 5 eV.", "At 633 nm, depending on the polarisation, it reflects 64% across c and 57% along c, a contrast of 6 points by the unrounded values.", "The absorption of a small sphere of it in water has no strong, clear peak between 0.5 and 5 eV, but rises to 54 μm² per μm³ by 5 eV. The sphere's plasmon needs ε₁ near −3.5 and a small ε₂.", "From 2.52 eV to 3.12 eV, ε₁ is negative for one polarisation and positive for another, and that is the widest of several such stretches. But to count as hyperbolic it has to be larger in size than ε₂ in both, and no such range is 0.05 eV wide. Within that stretch it comes nearest at 2.67 eV, where ε is −2.3 + 9.4i across c and 2.0 + 8.0i along c."]}, "run_times": {"this_property": ["r²SCAN single point with independent-particle optics (10 atoms, 294 k-points, 147-point k-mesh for the optics, 182 bands, k·p interpolation between the k-points): 1.9 min on 4 vCPUs (AMD EPYC)."]}}